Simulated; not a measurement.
{"formula": "Ca2IrCu3Sn4", "space_group": "P-4m2", "property": "plasma frequency and Fermi velocity", "method": {"name": "r²SCAN", "program": "The DFT code and BoltzTraP2 26.3.1", "known_error": "In our tests on 28 metals, its plasma frequencies missed the measured ones by 13% in the median and were mostly too high, most of all in the magnets Fe and FeSn, at 1.7 and 2.6 times the measured."}, "notes": ["BoltzTraP2 interpolated the bands from 1560 irreducible k-points. The sums over the Fermi surface are at 300 K, without spin–orbit coupling. The plasma frequency is Drude's, unscreened. All electrons are taken to have one mean free path λ, which isn't calculated. Correlations that make electrons heavier are left out."], "values": {"plasma_frequency_eV": 4.98, "rms_fermi_velocity_1e5_m_per_s": 6.58, "resistivity_times_mean_free_path_1e-16_ohm_m2": 14.0, "lowest_plasma_frequency_eV": 2.89, "highest_plasma_frequency_eV": 5.75, "resistivity_times_mean_free_path_along_best_axis_1e-16_ohm_m2": 10.7, "resistivity_times_mean_free_path_along_worst_axis_1e-16_ohm_m2": 36.6}, "structure": {"cell": {"a": 4.438, "c": 10.749}, "sites": [["Ca", "2g", 0, 0.5, 0.2407], ["Ir", "1a", 0, 0, 0], ["Cu", "1b", 0.5, 0.5, 0], ["Cu", "2g", 0, 0.5, 0.6356], ["Sn", "1c", 0.5, 0.5, 0.5], ["Sn", "1d", 0, 0, 0.5], ["Sn", "2g", 0, 0.5, 0.8708]], "relaxed_in": "r²SCAN", "starting_structure": "a calculated one from the Alexandria database"}, "ground_state": {"method": "r²SCAN", "program": "dft", "energy_above_hull_meV_per_atom": 88, "magnetic_order": "none"}, "notes_on_the_results": {"notes": ["The plasma frequency is 5.75 eV in the ab plane and 2.89 along c, with a root mean square of 4.98. On their own k-mesh, these sums have 0.46 states per eV and atom at the Fermi level.", "The resistivity times λ is 10.7 × 10⁻¹⁶ Ω m² in the ab plane and 36.6 along c, with a harmonic mean of 14.0."]}, "run_times": {"this_property": ["r²SCAN single point with band energies (10 atoms, 200 k-points, bands at 50 k-points): 48 s on 4 vCPUs (Intel Xeon).", "r²SCAN single point with band energies, 9 runs (10 atoms, 200 k-points): from 17 s (bands at 105 k-points) to 1.7 min (bands at 637 k-points) on 16 vCPUs, summing to 6.7 min.", "BoltzTraP2, band interpolation and Boltzmann transport, 5 runs (10 atoms, 6 bands): from 7 s (50 irreducible k-points) to 21 s (1,560 irreducible k-points) on 4 vCPUs (AMD EPYC), summing to 52 s.", "Together these used 1.9 vCPU-hours."]}}